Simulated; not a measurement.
{"formula": "Mn3NiIr4", "space_group": "Pmmm", "property": "surface energy and work function", "of": {"face": "(1 1 2)", "termination": "Mn3NiIr4, with Mn3NiIr4 at 2.17 Å beneath it as cut"}, "method": {"name": "r²SCAN on a slab", "program": "dft", "known_error": "In our r²SCAN tests on four faces of Fe and Ni, work functions were 0.25 to 1.0 eV too low, and Fe's mean surface energy matched measurement; other magnets' are untested."}, "notes": ["The slab was started in the crystal's magnetic order, and no other was tried at the face.", "The surface stress is rough: in our test on one face of a metal, it went from 0.8 to 1.9 N/m with the mesh and the thickness.", "The moments are sizes, for each element's outermost atoms, however deep those lie. Each is within a sphere whose radius is about 0.4 of its atom's shortest bond, so a change in that bond at the face changes the value by that alone.", "The cut breaks 24.5 Mn–Ir (2.61 to 2.66 Å), 8.2 Ir–Ir (2.70 to 2.72 Å), 8.2 Ni–Ir (2.62 to 2.63 Å), 4.1 Mn–Mn (2.74 Å) and 4.1 Mn–Ni (2.69 Å) bonds per nm², for the two new faces together.", "The slab is bare and stoichiometric. A learned potential (PET-OMat) chose its cut and starting positions, from which r²SCAN relaxed it. A reconstruction may have been missed, and no other thickness was tried.", "The values leave out spin–orbit coupling.", "The remaining notes are on the crystal's structure and ground state.", "r²SCAN can give a metal moments that are too large, or that the real one lacks, and can choose the wrong order.", "r²SCAN's large moments on Mn made several metals' volumes over 5% too large in our tests."], "values": {"surface_energy_J_per_m2": 2.31, "work_function_eV": 4.92, "tensile_surface_stress_averaged_over_directions_N_per_m": 2.0, "outer_atoms_move_out_from_slab_middle_A": {"Ir": -0.07, "Mn": 0.07, "Ni": -0.07}, "moment_within_spheres_of_topmost_atoms_μB": {"Mn": 3.84, "Ni": 0.63}, "their_moment_within_spheres_in_the_crystal_μB": {"Mn": 3.36, "Ni": 0.55}}, "structure": {"cell": {"a": 3.603, "b": 3.833, "c": 7.683}, "sites": [["Mn", "1a", 0, 0, 0], ["Mn", "2r", 0, 0.5, 0.2548], ["Ni", "1c", 0, 0, 0.5], ["Ir", "1f", 0.5, 0.5, 0], ["Ir", "1h", 0.5, 0.5, 0.5], ["Ir", "2s", 0.5, 0, 0.2521]], "relaxed_in": "r²SCAN", "starting_structure": "a calculated one from the Alexandria database", "slab": {"atoms": 40, "thickness_A": 10.8, "surface_cell": {"a": 5.26, "b": 9.31, "gamma": 92.0}}}, "ground_state": {"method": "r²SCAN", "program": "dft", "energy_above_hull_meV_per_atom": 15, "magnetic_order": "ferrimagnetic"}, "run_times": {"this_property": ["The learned potential PET-OMat, first guess at the structure, which DFT may not use (8 atoms): 10 s on 4 vCPUs (AMD EPYC).", "The learned potential PET-OMat, screening and relaxations of candidate slabs, 3 runs (at most 96 atoms): from 24 s (1 face) to 3.1 min (12 faces) on 16 vCPUs (AMD EPYC), summing to 4.5 min.", "r²SCAN relaxation in a fixed cell, 4 runs (spin-polarised, cell with vacuum): from 44 s (16 atoms, 100 k-points, 5 steps) to 80 s (40 atoms, 28 k-points, 5 steps) on 16 vCPUs (AMD EPYC), summing to 3.7 min.", "r²SCAN single point, 7 runs (spin-polarised): from 15 s (8 atoms, 2,025 k-points) to 99 s (40 atoms, 66 k-points, cell with vacuum) on 16 vCPUs (AMD EPYC), summing to 5.3 min.", "Together these used 3.6 vCPU-hours.", "These runs were for 4 cuts of its faces together."]}}